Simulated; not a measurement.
{"formula": "SrSnS2", "space_group": "P2_1/c", "property": "surface energy and band edges", "of": {"face": "(0 0 1)", "termination": "S, with Sn at 0.41 Å beneath it as cut"}, "method": {"name": "r²SCAN+rVV10 on a slab, with HSE06 for the band edges that are marked so", "program": "dft", "known_error": "In our tests on ten faces, ionisation energies were on average 0.4 eV off in HSE06 and 0.8 in r²SCAN, and up to 1.1 and 1.7 too low (MgO), and seven faces' affinities 0.3 and 0.4 eV off on average, and up to 0.9 and 1.2; the surface energy is untested."}, "notes": ["The band edges are the crystal's own, and leave out the face's states in the gap.", "The cut breaks 5.7 Sr–S (3.01 Å) and 2.9 Sn–S (2.62 Å) bonds per nm², for the two new faces together.", "The slab is bare and stoichiometric. A learned potential (PET-OMat) chose its cut and starting positions, from which r²SCAN+rVV10 relaxed it, with its middle held. A reconstruction may have been missed.", "The values leave out spin–orbit coupling.", "The remaining notes are on the crystal's structure and ground state.", "The gap in r²SCAN+rVV10 is typically 20 to 30% too narrow, by our tests."], "caution": "Some of these results are doubtful; see the notes after them.", "structure": {"cell": {"a": 5.94, "b": 11.751, "c": 5.986, "beta": 95.4}, "sites": [["Sr", "4e", 0.0451, 0.1226, 0.2617], ["Sn", "4e", 0.4688, 0.6265, 0.7041], ["S", "4e", 0.097, 0.1236, 0.7663], ["S", "4e", 0.4479, 0.6543, 0.1357]], "relaxed_in": "r²SCAN+rVV10", "starting_structure": "a calculated one from the Open Quantum Materials Database", "slab": {"atoms": 48, "thickness_A": 17.9, "surface_cell": {"a": 5.94, "b": 11.75, "gamma": 90.0}}}, "values": {"surface_energy_J_per_m2": 0.54, "ionisation_energy_eV": 4.29, "electron_affinity_eV": 2.75, "ionisation_energy_hse06_eV": 4.41, "electron_affinity_hse06_eV": 2.57, "gap_at_face_eV": 1.17, "filled_surface_states_above_valence_top_eV": 0.13, "empty_surface_states_below_conduction_bottom_eV": 0.24, "tensile_surface_stress_averaged_over_directions_N_per_m": 0.4, "outer_atoms_move_out_from_slab_middle_A": {"S": -0.12}}, "ground_state": {"method": "r²SCAN+rVV10", "program": "dft", "energy_above_hull_meV_per_atom": 0, "magnetic_order": "none"}, "notes_on_the_results": {"notes": ["The final run, on a finer mesh than the relaxation's, leaves forces of up to 0.10 eV/Å, so the moves are rough."]}, "run_times": {"this_property": ["The learned potential PET-OMat, first guess at the structure, which DFT may not use (16 atoms): 9 s on 4 vCPUs (AMD EPYC).", "The learned potential PET-OMat, screening and relaxations of candidate slabs, 3 runs (at most 128 atoms): from 67 s (1 face) to 5.0 min (13 faces) on 16 vCPUs (AMD EPYC), summing to 7.3 min.", "r²SCAN+rVV10 relaxation in a fixed cell, 6 runs (cell with vacuum): from 12 s (16 atoms, 9 k-points, 6 steps) to 45 s (48 atoms, 6 k-points, 7 steps) on 16 vCPUs (AMD EPYC), summing to 2.9 min.", "r²SCAN+rVV10 single point, 8 runs (cell with vacuum): from 9 s (16 atoms, 16 k-points) to 28 s (48 atoms, 8 k-points) on 16 vCPUs (AMD EPYC), summing to 2.6 min.", "r²SCAN+rVV10 single point, 4 runs (16 atoms): from 15 s (9 k-points, cell with vacuum) to 21 s (40 k-points) on 4 vCPUs (AMD EPYC), summing to 74 s.", "r²SCAN+rVV10 single point with band energies, 3 runs (cell with vacuum): from 49 s (32 atoms, 16 k-points, bands at 38 k-points) to 71 s (48 atoms, 8 k-points, bands at 18 k-points) on 16 vCPUs (AMD EPYC), summing to 3.0 min.", "r²SCAN+rVV10 single point with band energies, 2 runs (16 atoms, bands at 1 k-point): 12 s (18 k-points) and 16 s (24 k-points) on 4 vCPUs (AMD EPYC).", "HSE06 single point with band energies (16 atoms, 24 k-points, bands at 3 k-points): 21 s on 16 vCPUs (AMD EPYC).", "HSE06 single point, 3 runs (cell with vacuum): from 19 s (16 atoms, 9 k-points) to 2.0 min (32 atoms, 6 k-points) on 16 vCPUs (AMD EPYC), summing to 3.8 min.", "Together these used 5.5 vCPU-hours.", "These runs were for 3 cuts of its faces together."]}}